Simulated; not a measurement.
{"formula": "CaSnI4", "space_group": "C2/m", "property": "lattice thermal conductivity", "of": {"temperature_K": 300}, "method": {"name": "the phonons' Boltzmann equation with three-phonon, four-phonon and isotope scattering, and wave-like tunnelling between branches, on forces from r²SCAN+rVV10", "program": "The DFT code, phono3py 4.13 and FourPhonon 1.3, with our own scripts for the force constants", "known_error": "In our test of r²SCAN+rVV10 near 300 K on 14 crystals of layers or chains, and none of molecules, it was typically a factor of 1.4 from the measured value, and mostly too high."}, "notes": ["The crystal is taken as perfectly ordered, and any mixing of its elements on one kind of site, as in a solid solution, would usually lower the conductivity, and greatly if their masses differ widely.", "The conductivity is a mean over directions, for the perfect lattice as it is at 0 K, whether or not that survives to this temperature.", "The force constants were fitted to the forces in 244 randomly displaced supercells, with Born charges found by perturbation theory with r²SCAN.", "Across weak bonds the value is the least sure: in three layered crystals, other random supercells moved it by 11 to 24%, and the ratio of the best direction to the worst by up to 37%.", "The strongest bonds set the cubic forces' share, which says little of a loosely held atom.", "The carriers' medians are weighted by the heat that each mode carries, and that of the free path needn't be the product of the other two. These medians follow whichever modes still carry the heat, so more scattering can raise them.", "The carriers' speed along a direction is only its part that way, and the figures that name no direction are of the mean.", "Branches are counted from the lowest at each wavevector.", "The phonons' mesh has 2,090 wavevectors, and a listed mode's share of the heat is that of all its equivalent wavevectors together. The modes nearest Γ also stand for the longer waves that the mesh misses, so their shares, and those of the lowest frequencies, depend on the mesh. The four-phonon rates are sampled at random, so the lifetime and share of a mode that is scattered mostly that way can be far off.", "Tunnelling between branches is in the conductivity, and is left out of the shares of the heat and of the medians.", "An element's sites are numbered in the order in which the structure lists them.", "Wavevectors q are in the reciprocal axes of the conventional cell.", "The values leave out spin–orbit coupling.", "The remaining notes are on the crystal's structure and ground state.", "The gap of a halide in r²SCAN+rVV10 is typically 25 to 35% too narrow, by our tests.", "With spin–orbit coupling a gap in r²SCAN+rVV10 is usually too narrow, so it needn't be nearer the real one than the gap without."], "values": {"conductivity_W_per_m_K": 1.0, "conductivity_by_axis_W_per_m_K": {"a": 0.57, "b": 1.5, "c": 1.2}, "principal_conductivities_W_per_m_K": [0.39, 1.2, 1.5], "isotopically_pure_conductivity_W_per_m_K": 1.0, "conductivity_in_100_nm_grains_W_per_m_K": 0.84, "conductivity_by_axis_within_one_100_nm_grain_W_per_m_K": {"a": 0.45, "b": 1.3, "c": 0.93}, "frequency_below_which_heat_is_carried_in_100_nm_grains_cm-1": {"50%": 34, "90%": 92}, "percent_of_heat_by_the_lowest_three_branches_in_100_nm_grains": 57, "lattice_thermal_diffusivity_mm2_per_s": 1.0, "isochoric_heat_capacity_MJ_per_m3_K": 1.0, "heat_carriers": {"median_free_path_nm": 11, "median_speed_km_per_s": 1.3, "median_lifetime_ps": 9.2, "percent_of_heat_capacity_that_carries_half_the_heat": 3.5}, "heat_carriers_along_the_best_direction": {"median_speed_km_per_s": 1.1, "median_lifetime_ps": 7.3, "percent_of_heat_capacity_that_carries_half_the_heat": 3.7}, "heat_carriers_along_the_worst_direction": {"median_speed_km_per_s": 0.74, "median_lifetime_ps": 15, "percent_of_heat_capacity_that_carries_half_the_heat": 0.68}, "frequency_below_which_heat_is_carried_cm-1": {"50%": 29, "90%": 83}, "percent_of_heat_by_frequency_cm-1": {"0 to 20": 32, "20 to 40": 36, "40 to 60": 17, "60 to 80": 5, "80 to 100": 4, "100 to 120": 3, "over 120": 4}, "percent_of_heat_by_branch": {"1": 18, "2": 23, "3": 23, "4": 11, "5": 9, "6": 3, "7 to 18": 15}, "modes_that_carry_the_most_heat": [{"branch": 3, "at": "q = (0, 0, 1/11)", "equivalent_wavevectors": 2, "frequency_cm-1": 10, "speed_km_per_s": 2.5, "lifetime_ps": 85, "percent_of_heat": 1.6}, {"branch": 3, "at": "q = (1/5, 1/19, −1/11)", "equivalent_wavevectors": 4, "frequency_cm-1": 15, "speed_km_per_s": 2.5, "lifetime_ps": 41, "percent_of_heat": 1.4}, {"branch": 2, "at": "q = (1/5, 0, −1/11)", "equivalent_wavevectors": 2, "frequency_cm-1": 6, "speed_km_per_s": 1.4, "lifetime_ps": 210, "percent_of_heat": 1.3}, {"branch": 3, "at": "q = (0, 1/19, 0)", "equivalent_wavevectors": 2, "frequency_cm-1": 10, "speed_km_per_s": 2.6, "lifetime_ps": 57, "percent_of_heat": 1.1}, {"branch": 1, "at": "q = (1/5, 1/19, 0)", "equivalent_wavevectors": 4, "frequency_cm-1": 7, "speed_km_per_s": 1.6, "lifetime_ps": 76, "percent_of_heat": 1.1}, {"branch": 2, "at": "q = (0, 1/19, 1/11)", "equivalent_wavevectors": 4, "frequency_cm-1": 8, "speed_km_per_s": 1.6, "lifetime_ps": 62, "percent_of_heat": 0.9}, {"branch": 3, "at": "q = (0, 1/19, 1/11)", "equivalent_wavevectors": 4, "frequency_cm-1": 16, "speed_km_per_s": 2.6, "lifetime_ps": 24, "percent_of_heat": 0.9}, {"branch": 3, "at": "q = (1/5, 0, −1/11)", "equivalent_wavevectors": 2, "frequency_cm-1": 12, "speed_km_per_s": 2.6, "lifetime_ps": 36, "percent_of_heat": 0.8}], "heat_capacity_weighted_anharmonic_linewidth_percent_of_frequency": 3.6, "cubic_forces_at_classical_thermal_displacements_percent_of_harmonic": 28, "four_phonon_percent_of_heat_carrying_phonons_scattering": 16, "tunnelling_percent_of_conductivity": 6}, "structure": {"cell": {"a": 15.934, "b": 4.469, "c": 7.817, "beta": 119.06}, "sites": [["Ca", "2a", 0, 0, 0], ["Sn", "2d", 0, 0.5, 0.5], ["I", "4i", 0.1302, 0, 0.8022], ["I", "4i", 0.372, 0, 0.7097]], "relaxed_in": "r²SCAN+rVV10", "starting_structure": "a calculated one, made by putting other elements into a structure from the Materials Project or the Crystallography Open Database and relaxing it with the learned potential PET-OMat"}, "ground_state": {"method": "r²SCAN+rVV10", "program": "dft", "energy_above_hull_meV_per_atom": 0, "magnetic_order": "none"}, "notes_on_the_results": {"notes": ["The direction of the lowest principal value lies 1° from the normal to b and c.", "The conductivity would be 21% higher without four-phonon scattering, and 1% lower in the relaxation-time approximation.", "Our own correction for the longest sound waves, which phono3py's mesh samples poorly, gives 6% of the conductivity.", "The grains' walls are taken to scatter every phonon. The conductivity in grains includes 0.07 W/(m K) of tunnelling, which was calculated again with the walls' scattering added to the modes' widths. The values by axis within one grain include tunnelling.", "Tunnelling isn't calculated again for the mean values without four-phonon scattering and with one isotope of each element, but is held at 0.07 W/(m K).", "By the fitted force constants, the lowest optical mode at Γ is 34 cm⁻¹, with 77% of its kinetic energy on I (44% on I2 and 32% on I1) and 16% on Sn; and the lowest mode of the waves that double the cell, at the zone-boundary point q = (1, 0, 0), is 17 cm⁻¹, moving the atoms mostly along b, with 69% of its kinetic energy on I (37% on I2 and 32% on I1) and 25% on Sn. Under 40 cm⁻¹ the fit can be off by tens of cm⁻¹, and can hide a weak instability. A mode can be low because its atoms are heavy, so these shares needn't show which atom is held most loosely.", "A separate calculation of its harmonic spectrum, by frozen waves, found no imaginary mode at its own wavevectors."]}, "run_times": {"this_property": ["Drawing of randomly displaced supercells: 1 s on 4 vCPUs (Intel Xeon).", "r²SCAN+rVV10 single point, 224 runs: from 13 s (18 atoms, 6 k-points) to 52 s (30 atoms, 4 k-points) on 4 vCPUs (Intel Xeon), summing to 94 min.", "r²SCAN+rVV10 single point, 24 runs: from 7 s (24 atoms, 2×2×2 k-mesh) to 31 s (30 atoms, 6 k-points) on 16 vCPUs, summing to 5.4 min.", "r²SCAN DFPT permittivity and Born charges with their ground state (6 atoms, 60 k-points, further k-points of its own for the field's response): 11 s on 16 vCPUs (Intel Xeon).", "phono3py and FourPhonon, phonon Boltzmann transport with three-phonon scattering and randomly sampled four-phonon processes, after a fit of force constants to given forces (6 atoms, 2,090 three-phonon q-points): 5.1 min on 16 vCPUs (Intel Xeon).", "Together these used 9.1 vCPU-hours."]}}